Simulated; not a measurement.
{"formula": "Y2Co2Sn", "space_group": "Cmmm", "property": "Bader charges", "method": {"name": "r²SCAN, with Bader's analysis of the density", "program": "our DFT code", "known_error": "In our tests on over 100 crystals, our DFT code's and VASP's mean charges of an element differed by 0.01 e in the median, and by about 0.3 e at most, in perchlorates, where our DFT code's match a calculation with all the electrons."}, "notes": ["A Bader charge is not an oxidation state: in a salt it's usually smaller, and in an alloy it also counts how the atoms share the space.", "Our own script averages the atoms' charges, and gives any maximum of the density on a bond between two like atoms of a non-metal or metalloid to those atoms.", "Electrons between the atoms, as in an electride, count as an atom's unless the density has a maximum there.", "The values leave out spin–orbit coupling.", "The remaining notes are on the crystal's structure and ground state.", "r²SCAN puts the magnetic metals Cr, Fe and Co too low in energy beside many of their compounds, so one that has been made can seem unstable, most of all where that element is among its competing phases.", "r²SCAN can give a metal moments that are too large, or that the real one lacks, and can choose the wrong order."], "structure": {"cell": {"a": 3.807, "b": 13.777, "c": 3.987}, "sites": [["Y", "4i", 0, 0.135, 0], ["Co", "4j", 0, 0.2928, 0.5], ["Sn", "2c", 0.5, 0, 0.5]], "relaxed_in": "r²SCAN", "starting_structure": "a calculated one from the Alexandria database"}, "values": {"mean_charges_e": {"Y": 1.6, "Co": -0.98, "Sn": -1.24}, "mean_basin_volumes_Å3": {"Y": 16.1, "Co": 19.1, "Sn": 34.0}}, "ground_state": {"method": "r²SCAN", "program": "our DFT code", "energy_above_hull_meV_per_atom": 87, "magnetic_order": "antiferromagnetic"}, "run_times": {"this_property": ["Our DFT code, r²SCAN single point with Bader charges (10 atoms, 540 k-points, spin-polarised): 31 s on 16 vCPUs (AMD EPYC)."]}}